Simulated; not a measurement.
{"formula": "Sr3La4O9", "space_group": "Cc", "property": "elastic stiffness", "method": {"name": "r²SCAN, from the stresses under strains of about 1% with the atoms relaxed, at 0 K", "program": "dft", "known_error": "In our tests of r²SCAN on semiconductors and insulators without moments, the bulk modulus was typically 6% from the measured one (167 crystals), and the shear modulus 4%, mostly too high (57)."}, "notes": ["The constants are the independent ones, in Voigt's notation, with x along a and y in the plane of a and b.", "The first three moduli are a polycrystal's, as Hill's means of Reuss's and Voigt's bounds, and they give the sound speeds and the Debye temperature. The hydrostatic bulk modulus is a single crystal's, in the limit of zero pressure. The minimum conductivity is Cahill's estimate of what vibrations alone would carry in the same solid fully disordered, at high temperature, and isn't the crystal's.", "An elastically stable crystal can still have unstable vibrations.", "The remaining notes are on the crystal's structure and ground state.", "The gap in r²SCAN is typically 20 to 30% too narrow, by our tests."], "structure": {"cell": {"a": 11.781, "b": 7.293, "c": 13.427, "beta": 115.21}, "sites": [["Sr", "4a", 0, 0.0652, 0], ["Sr", "4a", 0.0964, 0.1603, 0.276], ["Sr", "4a", 0.1809, 0.4188, 0.9453], ["La", "4a", 0.0961, 0.3593, 0.6592], ["La", "4a", 0.3056, 0.1249, 0.5674], ["La", "4a", 0.3541, 0.3124, 0.225], ["La", "4a", 0.376, 0.1292, 0.863], ["O", "4a", 0.0643, 0.1377, 0.847], ["O", "4a", 0.0927, 0.2656, 0.4725], ["O", "4a", 0.1281, 0.3467, 0.1071], ["O", "4a", 0.1983, 0.0576, 0.682], ["O", "4a", 0.2924, 0.4299, 0.8196], ["O", "4a", 0.3316, 0.1756, 0.3971], ["O", "4a", 0.3696, 0.1863, 0.0443], ["O", "4a", 0.3823, 0.4195, 0.622], ["O", "4a", 0.481, 0.0244, 0.7516]], "relaxed_in": "r²SCAN", "starting_structure": "a calculated one from the Materials Project"}, "values": {"bulk_modulus_GPa": 99.3, "shear_modulus_GPa": 45.5, "young_modulus_GPa": 118, "poisson_ratio": 0.3, "elastically_stable": true, "elastic_constants_GPa": {"C11": 143, "C12": 78.3, "C13": 50.4, "C22": 162, "C23": 72.3, "C33": 193, "C44": 51.4, "C55": 43.1, "C66": 38.8, "C15": -2.7, "C25": -3.1, "C35": 1.7, "C46": -0.4}, "density_g_per_cm3": 6.13, "hydrostatic_bulk_modulus_GPa": 98.5, "bulk_modulus_bounds_GPa": [98.5, 100], "shear_modulus_bounds_GPa": [44.6, 46.5], "universal_anisotropy_index": 0.23, "bulk_over_shear_modulus": 2.18, "young_moduli_along_x_y_z_GPa": [104, 107, 158], "linear_compressibilities_along_x_y_z_per_TPa": [4.46, 2.69, 3.01], "longitudinal_sound_speed_km_per_s": 5.11, "transverse_sound_speed_km_per_s": 2.73, "mean_sound_speed_km_per_s": 3.05, "debye_temperature_K": 358, "minimum_lattice_thermal_conductivity_W_per_m_K": 0.91}, "ground_state": {"method": "r²SCAN", "program": "dft", "energy_above_hull_meV_per_atom": 38, "magnetic_order": "none"}, "run_times": {"this_property": ["r²SCAN relaxation in a fixed cell for the elastic constants, 9 runs (32 atoms, 48 k-points): from 53 s (3 steps) to 2.4 min (6 steps) on 16 vCPUs (AMD EPYC), summing to 14 min."]}}